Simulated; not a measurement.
{"formula": "Mn4Co3Pt", "space_group": "Pmmm", "property": "magnetocrystalline anisotropy and orbital moments", "method": {"name": "r²SCAN with spin–orbit coupling, in the projected form, by second variation, summed by tetrahedra", "program": "dft", "known_error": "On 20 ferromagnetic metals in our tests, given their measured structures and orders, it had the measured easy direction for 16 and the anisotropy constant within a factor of two for 10, but another order can reverse its sign. r²SCAN has no unique form for spins that can tilt. On 60 random magnets with small cells, in the DFT code but with smearing, older PAW data and coarser k-meshes, the spin–orbit part in its multicollinear form, which we trust less, differed from the projected form's by a median of 21%, and had the other sign for 6. In the projected form, second variation came within 10% of self-consistent runs for 56 of the 58 of those that had both."}, "notes": ["These values belong to the calculated collinear order, which may well not be the real one, and another order would have others.", "The anisotropy is for 0 K, and includes the dipolar energy. We haven't tested the orbital moments against measurements.", "An element's sites are numbered as they come in the structure.", "The remaining notes are on the crystal's structure and ground state.", "r²SCAN puts the magnetic metals Cr, Fe and Co too low in energy beside many of their compounds, so one that has been made can seem unstable, most of all where that element is among its competing phases.", "r²SCAN can give a metal moments that are too large, or that the real one lacks, and can choose the wrong order.", "r²SCAN's large moments on Mn made several metals' volumes over 5% too large in our tests."], "caution": "Some of these results are doubtful; see the notes after them.", "values": {"anisotropy_constant_MJ_per_m3": 0.057, "anisotropy_energy_meV_per_magnetic_atom": 0.005, "hard_axis": "a", "direction_is_clear_of_the_k_point_error": false, "spin_magnetisation_T": 2.0, "orbital_moments_μB": {"spins along b": {"Mn1": 0.012, "Mn2": 0.022, "Mn3": 0.023, "Co1": 0.023, "Co2": 0.033, "Pt": 0.04}, "spins along c": {"Mn1": 0.011, "Mn2": 0.04, "Mn3": 0.018, "Co1": 0.029, "Co2": 0.035, "Pt": 0.038}}}, "structure": {"cell": {"a": 2.916, "b": 4.15, "c": 8.231}, "sites": [["Mn", "1a", 0, 0, 0], ["Mn", "1c", 0, 0, 0.5], ["Mn", "2r", 0, 0.5, 0.2345], ["Co", "1f", 0.5, 0.5, 0], ["Co", "2s", 0.5, 0, 0.2473], ["Pt", "1h", 0.5, 0.5, 0.5]], "relaxed_in": "r²SCAN", "starting_structure": "a calculated one from the Alexandria database"}, "ground_state": {"method": "r²SCAN", "program": "dft", "energy_above_hull_meV_per_atom": 85, "magnetic_order": "ferromagnetic"}, "notes_on_the_results": {"notes": ["Spin–orbit coupling is added to the collinear state by second variation. In r²SCAN the spin moments within atomic spheres are Mn1 3.24, Mn2 3.43, Mn3 3.27, Co1 1.18, Co2 1.38, Pt 0.38 μB. The magnetic atoms are taken to be those of Mn1, Mn2, Mn3, Co1 and Co2.", "The easiest direction comes out as b. Spins along c cost 0.0050 meV per magnetic atom more, and along a, the hardest, 0.1677. The barrier between the first two is K = 0.057 MJ/m³, to within about 0.050 from the k-points and how they are summed. K is too near its error, so which direction is easier isn't settled.", "In meV per magnetic atom, the energy along c less that along b is made of −0.0012 from spin–orbit coupling in second variation with smearing, +0.0073 from removing the smearing and −0.0010 from the dipolar fields between the atoms (without a sample's shape). Half the change in each element's spin–orbit energy is Mn +0.0068, Co +0.0328, Pt −0.0399. That splits what two elements cause together equally between them, and would add up to the first part if second order were exact. The shares leave out what removing the smearing adds, so they are at best a rough guide to which element causes the anisotropy.", "Orbital moments are means over a site's atoms, projected on orthogonalised (Löwdin) atomic orbitals, in second variation, and positive where parallel to the atom's spin.", "The anisotropy field 2|K|/M would be 0.071 T and the hardness 0.13, but no field, magnetic hardness or energy product is given as a value, since K's sign isn't settled.", "The elements' parts nearly cancel, so second variation may be far off a self-consistent result.", "The dipolar part is summed over the spin density of the run without spin–orbit coupling. It leaves out each atom's field on itself, taking an atom to be all the points that lie nearest to it. With touching spheres as the atoms, it would be −0.0012 meV per magnetic atom, in place of −0.0010.", "In its projected form, r²SCAN sees the spin density only along the direction that is being tested, so a tilt of the spins away from that direction has no exchange field.", "The finest k-mesh has 13,122 points. The directions' energies are summed on it by tetrahedra, which have no smearing but converge more slowly with the k-mesh. The density, the spin and orbital moments and the elements' shares have a Gaussian smearing of 0.1 eV. The PAW data and the cutoff, of 627 eV, are the defaults of the DFT code."]}, "run_times": {"this_property": ["r²SCAN single point (8 atoms, 486 k-points, spin-polarised): 76 s on 4 vCPUs (Intel Xeon).", "NumPy and SciPy, dipolar sum over the spin density: 7 s on 4 vCPUs (Intel Xeon).", "r²SCAN single point with force-theorem magnetic anisotropy, continued from the converged state, 2 runs (8 atoms, 486 k-points, spin-polarised): 14 min (3,888-point k-mesh for the non-self-consistent bands) and 32 min (13,122-point k-mesh for the non-self-consistent bands) on 4 vCPUs (Intel Xeon).", "Together these used 3.2 vCPU-hours."]}}